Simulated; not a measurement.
{"formula": "MgPd2Al2", "space_group": "P4/mbm", "property": "relaxed structure and formation energy", "method": {"name": "r²SCAN", "program": "dft", "known_error": "On alloys and other crystals with few anions or none in our tests, it missed measured formation enthalpies by 0.05 eV per atom and volumes by 1.5% on average. Its competing phases and elements may have used any of our builds. Put on one zero, their energies agreed within 0.13 meV per atom in nine of ten, but about one magnetic run in fifty ended in another state."}, "notes": ["A learned potential took the relaxation's first steps, and DFT finished it. No distortion of lower symmetry was looked for, except any that an order of spins or orbitals brings, so the crystal may be unstable against one.", "The hull is built from a list of measured and predicted phases of these elements, in the same method. Most of those were relaxed by a learned potential and then loosely by DFT, which in a few left the potential's cell as it was.", "In our tests the cohesive energies of 22 transition metals missed by 0.4 eV per atom on average, and a compound carries its elements' errors in proportion.", "The states at the Fermi level are averaged over about 0.1 eV.", "The formation energy is relative to hcp Mg, fcc Pd (ferromagnetic in r²SCAN, unlike the real metal; the moments lower that metal by about 10 meV per Pd atom) and fcc Al.", "Our list of phases has no other structure of this formula, so none was compared."], "values": {"formation_energy_eV_per_atom": -0.738, "energy_above_hull_meV_per_atom": 35, "cohesive_energy_eV_per_atom": 4.16, "band_gap_eV": 0.0, "states_at_fermi_level_per_eV_per_atom": 0.21, "unenhanced_sommerfeld_coefficient_mJ_per_K2_per_mol_of_atoms": 0.5, "density_g_per_cm3": 6.15, "volume_Å3_per_atom": 15.72, "magnetic_order": "none", "dimensions_of_bonding": 3, "is_polar": false, "nearest_neighbours_Å": {"Pd–Al": 2.58, "Mg–Pd": 2.76}, "neighbours": {"Mg": "4 Pd at 2.76 Å, 2 Mg at 3.01 Å and 8 Al at 3.15 Å", "Pd": "6 Al (2 at 2.58 and 4 at 2.61 Å), 2 Mg at 2.76 Å and 3 Pd (2 at 3.01 and 1 at 3.02 Å)", "Al": "6 Pd (2 at 2.58 and 4 at 2.61 Å), 3 Al (1 at 3.00 and 2 at 3.01 Å) and 4 Mg at 3.15 Å"}, "lowest_mixture_of_other_formulas": [{"formula": "Mg3Pd2Al", "space_group": "Fd-3m", "share_of_atoms": 0.4, "formation_energy_eV_per_atom": -0.647, "structure_is_by_analogy": true}, {"formula": "Pd2Al3", "space_group": "P-3m1", "share_of_atoms": 0.333, "formation_energy_eV_per_atom": -0.804, "structure_is_from": "the Materials Project"}, {"formula": "PdAl", "space_group": "P2_13", "share_of_atoms": 0.267, "formation_energy_eV_per_atom": -0.926, "structure_is_from": "the Materials Project"}], "energy_above_that_mixture_meV_per_atom": 35}, "structure": {"cell": {"a": 7.223, "c": 3.012}, "sites": [["Mg", "2a", 0, 0, 0], ["Pd", "4g", 0.1479, 0.6479, 0], ["Al", "4h", 0.3533, 0.8533, 0.5]], "relaxed_in": "r²SCAN", "before_relaxation": {"source": "a calculated one from the Alexandria database", "space_group": "P4/mbm", "cell": {"a": 7.233, "c": 3.075}, "sites": [["Mg", "2a", 0, 0, 0], ["Pd", "4g", 0.1491, 0.6491, 0], ["Al", "4h", 0.3542, 0.8542, 0.5]]}}, "notes_on_the_results": {"notes": ["The relaxed crystal is itself among the listed phases, one from Alexandria.", "No lower state came from starting with parallel spins."]}, "run_times": {"relaxation_and_ground_state": ["The learned potential PET-MAD, first guess at the structure, which DFT may not use (10 atoms): 10 s on 4 vCPUs (AMD EPYC).", "r²SCAN single point, 5 runs (10 atoms): from 7 s (192 k-points, light settings) to 13 s (192 k-points, spin-polarised, light settings) on 4 vCPUs (AMD EPYC), summing to 53 s.", "r²SCAN relaxation (10 atoms, 252 k-points, 5 steps): 16 s on 4 vCPUs (AMD EPYC).", "r²SCAN single point with band energies (10 atoms, 288 k-points, bands at 160 k-points): 8 s on 16 vCPUs (AMD EPYC).", "Together these used 7.4 vCPU-minutes."]}}